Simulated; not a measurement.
{"formula": "FeSbSe", "space_group": "P2_1/c", "property": "point defect", "of": {"defect": "S on Se's site"}, "method": {"name": "r²SCAN supercell at one k-point, searched from several starting structures in PBEsol, corrected for its size, and set against HSE06's band edges", "program": "VASP 6.6.1, with our DFT code for the band edges and the permittivity, and pydefect 0.10.1 for the correction", "known_error": "This sort of defect wasn't checked systematically, but donors' levels deeper than 0.1 eV were 0.4 eV from measured ones on average, and anion vacancies' 0.6 eV; formation energies were 0.5 eV off for Schottky and Frenkel pairs, nearly all in halides, and a like calculation of neutral oxygen vacancies was 0.8 eV off."}, "notes": ["Charges from +2 to −2 were calculated, in a supercell of 72 atoms whose images lie 11.5 Å apart. There, at one mean-value k-point, away from Γ, VASP relaxed 13 defect structures with PBEsol, and then, with r²SCAN, the best at each charge that the defect held. A relaxation stops, often at its first step in the second functional, once it is predicted to gain under 4 meV more in the first or 8 meV in the second, and that gain is counted. One that runs out of steps may have up to 50 meV left. The size correction (after Kumagai and Oba) uses a static permittivity of 34 to 36 by axis.", "An electron that might trap itself beside it wasn't sought. Only the nearest neighbours are listed, so longer bonds may be left out. HSE06 may make the gap of a non-magnetic compound of Fe far too wide, as it does pyrite's by over 1 eV, so levels may lie nearer one edge or both than is given. The edges' error also passes into the formation energies of charged states, and of those with a shallow or localised carrier."], "caution": "Some of these results are doubtful; see the notes after them.", "values": {"host_band_gap_eV": 1.17, "stable_charges": [0], "transition_levels": [], "formation_energy_with_fermi_level_at_valence_band_top_eV": {"0": 0.03}, "formation_energy_with_fermi_level_in_mid_gap_eV": 0.03, "growth_for_these_energies": {"favours_the_defect": "most", "chemical_potentials_from_elements_at_0_K_eV": {"S": -0.85, "Se": -0.57}, "in_equilibrium_with": ["the phases into which the crystal would decompose, in its place", "elemental Sb", "solid FeS from the Materials Project"]}}, "structure": {"cell": {"a": 6.205, "b": 6.099, "c": 6.211, "beta": 113.35}, "sites": [["Fe", "4e", 0.2096, 0.0089, 0.202], ["Sb", "4e", 0.3569, 0.638, 0.1248], ["Se", "4e", 0.1461, 0.1376, 0.8278]], "relaxed_in": "r²SCAN", "starting_structure": "a calculated one from the Materials Project"}, "ground_state": {"method": "r²SCAN", "program": "our DFT code", "energy_above_hull_meV_per_atom": 137, "magnetic_order": "none"}, "notes_on_the_results": {"notes": ["Aligned by the mean electrostatic potential, HSE06's valence-band top lies 0.43 eV below r²SCAN's, and its conduction-band bottom 0.04 eV above r²SCAN's, whose gap is 0.70 eV with the supercell's settings. These values leave out spin–orbit coupling, which hardly changes the ground state's gap. Unless it is said below, a deep level stays put while those edges move, so its depth changes by that edge's shift.", "The defect is neutral at every Fermi level, with no level in the gap.", "At a charge of 0, it has 3 Fe at 2.23 to 2.32 Å and 1 Sb at 2.68 Å, where Se had 3 Fe at 2.32 to 2.38 Å and 1 Sb at 2.73 Å.", "These energies put the crystal 137 meV per atom above its competing phases of other formulas, so it is taken as level with them, which narrows the chemical potentials' range or fixes them.", "No growth is in equilibrium with so unstable a crystal. Its own atoms' chemical potentials are on average 0.14 eV higher than those that are used, and one element's may be several times that, which would shift the formation energies, but not the levels.", "The remaining notes are on the crystal's structure and ground state.", "Without spin–orbit coupling, a narrow gap in r²SCAN of a compound of Sb, Te, Hg or Tl can be too wide as well as too narrow."]}, "run_times": {"this_property": ["Our DFT code, r²SCAN single point (12 atoms, 48 k-points): 12 s on 4 vCPUs (AMD EPYC).", "Our DFT code, HSE06 single point with band energies (12 atoms, 72 k-points, bands at 8 k-points): 4.6 min on 16 vCPUs (AMD EPYC).", "Our DFT code, HSE06 single point (12 atoms, 72 k-points): 1.9 min on 16 vCPUs (AMD EPYC).", "Our DFT code, r²SCAN single point with band energies (12 atoms, 96 k-points, bands at 4 k-points): 15 s on 4 vCPUs (AMD EPYC).", "Our DFT code, r²SCAN DFPT Γ-point phonons, permittivity and Born charges with their ground state (12 atoms, 180 k-points, further k-points of its own for the field's response): 4.6 min on 16 vCPUs (Intel Xeon).", "pydefect, finite-size charge corrections, 12 runs: 2 to 3 s each on 4 vCPUs, summing to 28 s.", "Its runs, timed or not, include those on the perfect crystal, and any on an element, but not those behind its hull of competing phases."]}}